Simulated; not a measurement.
{"formula": "Cu2MgO4", "space_group": "I4_1/a", "property": "band gap", "method": {"name": "HSE06, without phonons or spin–orbit coupling, but for the values that name the coupling", "program": "dft", "known_error": "In our one test on a compound with trivalent Cu, Ag or Au, the mixed-valent AgO, HSE06's gap was a few tenths of an eV narrower than the measured one, though it often overstates other metals' gaps between d levels."}, "notes": ["If this gap lies between the filled and the empty d levels of Cu, HSE06 may overstate it, since in pyrite it sets such levels over 1 eV farther apart than GW does (Zhang and Jiang, 2021, Front. Chem. 9, 747972).", "Coordinates of k are in the reciprocal axes of the conventional cell."], "structure": {"origin_choice": 2, "cell": {"a": 5.368, "c": 9.313}, "sites": [["Cu", "8c", 0, 0, 0], ["Mg", "4b", 0, 0.25, 0.625], ["O", "16f", 0.1569, 0.0468, 0.8272]], "relaxed_in": "r²SCAN", "starting_structure": "a calculated one from the Alexandria database"}, "values": {"band_gap_eV": 2.12, "gap_type": "direct", "valence_top_at": "Γ", "conduction_bottom_at": "Γ", "least_direct_gap_eV": 2.12, "band_gap_with_spin_orbit_eV": 2.12}, "ground_state": {"method": "r²SCAN", "program": "dft", "energy_above_hull_meV_per_atom": 12, "band_gap_eV": 0.92, "magnetic_order": "none"}, "notes_on_the_results": {"notes": ["The valence bands are as high at a point near k = (0.2, 0.6, 0), to within 0.01 eV.", "Spin–orbit coupling doesn't change the gap in r²SCAN on this structure, and so is taken not to change HSE06's.", "In hindsight, the test on AgO probably shows no error of HSE06's."]}, "run_times": {"this_property": ["HSE06 single point with band energies (14 atoms, 5×5×5 k-mesh, bands at 1 k-point): 22 s on 16 vCPUs (AMD EPYC).", "r²SCAN+SOC single point with band energies (14 atoms, 5×5×5 k-mesh, with a search for the band edges over many further k-points): 9 s on 16 vCPUs (AMD EPYC).", "Together these used 8.3 vCPU-minutes.", "Of these, the runs added for a study of the band edges with spin–orbit coupling (methods run: r²SCAN+SOC) used 2.4 vCPU-minutes.", "A calculation may also rest on runs that weren't added for it."]}}